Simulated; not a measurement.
{"formula": "C11H18N4S3", "space_group": "P2_1", "property": "band gap under pressure", "method": {"name": "r²SCAN+rVV10, from cells of slightly less and more volume with the shape and atoms relaxed, at 0 K", "program": "dft", "known_error": "In our tests of r²SCAN on nine mostly stiff crystals without moments, the gap's dE/d ln V was on average 1.0 eV from the measured one and its dE/dP 7 meV per GPa, though a soft crystal's error per GPa can be many times that."}, "notes": ["Its molecules, chains or layers are only weakly bound to one another, so the modulus, and any slope per GPa, is rough.", "The remaining notes are on the crystal's structure and ground state.", "In a crystal of molecules, the gap in r²SCAN+rVV10 was typically 35 to 45% narrower than by G₀W₀ in our tests."], "caution": "Some of these results are doubtful; see the notes after them.", "values": {"gap_slope_with_pressure_meV_per_GPa": -92.1, "gap_slope_with_log_volume_eV": 1.0, "least_direct_gap_slope_with_log_volume_eV": 0.06, "hydrostatic_bulk_modulus_GPa": 10.8}, "structure": {"cell": {"a": 5.546, "b": 9.771, "c": 12.781, "beta": 101.36}, "sites": [["C", "2a", -0.0091, 0, 0.1651], ["C", "2a", 0.0332, 0.2916, 0.5925], ["C", "2a", 0.0296, 0.2896, 0.2428], ["C", "2a", 0.0597, 0.2126, 0.0604], ["C", "2a", 0.0977, 0.0597, 0.0733], ["C", "2a", 0.1448, 0.8723, 0.4906], ["C", "2a", 0.2242, 0.5812, 0.8104], ["C", "2a", 0.2322, 0.72, 0.6455], ["C", "2a", 0.3283, 0.3937, 0.1648], ["C", "2a", 0.3897, 0.7104, 0.2167], ["C", "2a", 0.4891, 0.5851, 0.2822], ["H", "2a", -0.0301, 0.8289, 0.3274], ["H", "2a", 0.0166, 0.6834, 0.4117], ["H", "2a", 0.0071, 0.0142, -0.0024], ["H", "2a", 0.0728, 0.3957, 0.8548], ["H", "2a", 0.1001, 0.9815, 0.4845], ["H", "2a", 0.1337, 0.7384, 0.968], ["H", "2a", 0.1658, 0.2534, 0.0041], ["H", "2a", 0.1336, -0.0056, 0.2375], ["H", "2a", 0.2199, 0.3027, 0.5782], ["H", "2a", 0.1938, 0.7221, 0.2161], ["H", "2a", 0.2924, 0.0347, 0.0838], ["H", "2a", 0.3323, 0.521, 0.7646], ["H", "2a", 0.3353, 0.8593, 0.4812], ["H", "2a", 0.3474, 0.6174, 0.8825], ["H", "2a", 0.3231, 0.0622, 0.7269], ["H", "2a", 0.416, 0.7007, 0.1346], ["H", "2a", 0.4837, 0.8027, 0.2517], ["H", "2a", 0.4911, 0.6024, 0.367], ["N", "2a", 0.1253, 0.8288, 0.5968], ["N", "2a", 0.1422, 0.6995, 0.7412], ["N", "2a", 0.1438, 0.2915, 0.1592], ["N", "2a", 0.3369, 0.4658, 0.2518], ["S", "2a", 0.1159, 0.4119, 0.3393], ["S", "2a", 0.4384, 0.6162, 0.6054], ["S", "2a", 0.5015, 0.4135, 0.0714]], "relaxed_in": "r²SCAN+rVV10", "starting_structure": "a measured one from the Crystallography Open Database"}, "ground_state": {"method": "r²SCAN+rVV10", "program": "dft", "energy_above_hull_meV_per_atom": 173, "band_gap_eV": 2.64, "magnetic_order": "none"}, "notes_on_the_results": {"notes": ["With 2% less and more volume (steps of 0.02 in ln V), and the shape and atoms relaxed, the pressure changes by +0.24 and −0.20 GPa, which is a bulk modulus of 10.8 GPa. Each 1% of volume changes a by 0.36%, b by 0.40% and c by 0.25%, and the angles too.", "The r²SCAN+rVV10 gap changes by −20 meV when squeezed and by +20 meV when stretched, so dE/d ln V is 1.00 eV and dE/dP is −92.1 meV per GPa.", "The least direct gap changes by −1 meV when squeezed and by +2 meV when stretched, so its dE/d ln V is 0.06 eV and its dE/dP is −5.9 meV per GPa.", "A slope of under 1 eV in the volume is within the method's error, so even its sign is unsure.", "The remaining notes are on the crystal's structure and ground state.", "Its volume ends 6% smaller than in the measured structure from which it began. The calculation leaves out thermal and zero-point expansion."]}, "run_times": {"this_property": ["r²SCAN+rVV10 relaxation in a fixed cell, 9 runs (72 atoms, 72 k-points): from 21 s (1 step) to 3.7 min (9 steps) on 16 vCPUs, summing to 16 min.", "r²SCAN+rVV10 single point with band energies, 3 runs (72 atoms, 16 k-points): from 20 s (bands at 58 k-points) to 53 s (bands at 34 k-points) on 16 vCPUs, summing to 94 s.", "Together these used 4.6 vCPU-hours."]}}